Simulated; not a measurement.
{"formula": "MnSiS4", "space_group": "C2/m", "property": "orbital make-up of the electronic states", "method": {"name": "r²SCAN+rVV10, with Löwdin's projections of the states", "program": "our DFT code", "known_error": "In our tests on 61 crystals, our DFT code and VASP agreed within 0.05 eV on a centre and 1 point on a share nine times in ten, but another choice of orbitals often changes a share by 10 to 60% of itself, and typically moves a centre by 0.1 eV, or by 0.3 for an early metal's d and 0.7 for a metal's p."}, "notes": ["Our DFT code projects the states on free atoms' orbitals, made orthogonal by Löwdin's method, and our own script averages over energy, so counts and shares are approximate.", "A shell's centre is the mean energy of the middle 80% of its filled states, over all its element's atoms, and its marks are the means around their 10% and 90% points. Its count includes its share of the bonds, so a formally empty shell has one too.", "Energies are from the valence-band top, and states are counted down to −12 eV, or −17 for Si 3p and S 3p. A shell may have gaps between its marks, so its centre is a mean and needn't be a level. Weight in a distant band can pull a mark far out, and the centre too.", "The shares of the highest filled and the lowest empty state are means over any states that are degenerate with them. Those within 0.3 eV can differ, since a flatter band nearby can outweigh that state.", "The rest of the states lies in shells that aren't named, such as most elements' outer s, or in no orbital, as between the atoms. Most metals' empty p shells aren't projected on, so their neighbours' counts and shares take in part of that weight.", "The remaining notes are on the crystal's structure and ground state.", "Without a U, the gap in r²SCAN+rVV10 of a compound with moments on an open d shell can be several times too narrow.", "r²SCAN+rVV10 can choose the wrong magnetic order, or give one to a crystal that really has none."], "values": {"filled_shells": {"Mn 3d": {"electrons_per_atom": 5.3, "centre_eV": -3.44, "lower_mark_eV": -5.1, "upper_mark_eV": -1.9}, "Si 3p": {"electrons_per_atom": 2.3, "centre_eV": null, "lower_mark_eV": null, "upper_mark_eV": -2.5}, "S 3p": {"electrons_per_atom": 4.5, "centre_eV": -3.02, "lower_mark_eV": -6.1, "upper_mark_eV": -0.9}}, "shares_within_0.3_eV_of_the_valence_band_top_percent": {"S 3p": 94, "Si 3p": 2, "Mn 3d": 2, "the rest": 2}, "shares_within_0.3_eV_of_the_conduction_band_bottom_percent": {"Mn 3d": 61, "S 3p": 24, "Si 3p": 2, "the rest": 13}, "shares_of_the_highest_filled_state_percent": {"S 3p": 95, "Si 3p": 3, "the rest": 2}, "shares_of_the_lowest_empty_state_percent": {"S 3p": 48, "Mn 3d": 45, "the rest": 7}}, "structure": {"cell": {"a": 12.881, "b": 3.308, "c": 5.762, "beta": 116.46}, "sites": [["Mn", "2a", 0, 0, 0], ["Si", "2d", 0, 0.5, 0.5], ["S", "4i", 0.1133, 0, 0.4501], ["S", "4i", 0.3867, 0, 0.0608]], "relaxed_in": "r²SCAN+rVV10", "starting_structure": "a calculated one from the Alexandria database"}, "ground_state": {"method": "r²SCAN+rVV10", "program": "our DFT code", "energy_above_hull_meV_per_atom": 40, "magnetic_order": "antiferromagnetic"}, "notes_on_the_results": {"notes": ["Part of Si 3p lies far down, among the s bands, which pull its lower mark down to −13.7 eV, and can pull its centre too, which comes out at −7.49 eV, so neither is given as a value."]}, "run_times": {"this_property": ["Our DFT code, r²SCAN+rVV10 single point with density of states (12 atoms, 9×9×9 k-mesh, 17×17×17 k-mesh for the density of states, spin-polarised): 8.7 min on 16 vCPUs (AMD EPYC)."]}}